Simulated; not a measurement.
{"formula": "Ni3GeP", "space_group": "Cm", "property": "orbital make-up of the electronic states", "method": {"name": "r²SCAN, with Löwdin's projections of the states", "program": "our DFT code", "known_error": "In our tests on 61 crystals, our DFT code and VASP agreed within 0.05 eV on a centre and 1 point on a share nine times in ten, but another choice of orbitals often changes a share by 10 to 60% of itself, and typically moves a centre by 0.1 eV, or by 0.3 for an early metal's d and 0.7 for a metal's p."}, "notes": ["Our DFT code projects the states on free atoms' orbitals, made orthogonal by Löwdin's method, and our own script averages over energy, so counts and shares are approximate.", "A shell's centre is the mean energy of the middle 80% of its filled states, over all its element's atoms, and its marks are the means around their 10% and 90% points. Its count includes its share of the bonds, so a formally empty shell has one too.", "Energies are from the Fermi level, and states are counted down to −12 eV, or −17 for Ge 4s, Ge 4p and P 3p. A shell may have gaps between its marks, so its centre is a mean and needn't be a level. Weight in a distant band can pull a mark far out, and the centre too.", "Densities of states are of both spins, and are converged to about 5%, except beside narrow peaks and in dips. Those at the Fermi level are averaged over about 0.1 eV, so beside a steep edge they take in its tail.", "The rest of the states lies in shells that aren't named, such as most elements' outer s, or in no orbital, as between the atoms. Most metals' empty p shells aren't projected on, so their neighbours' counts and shares take in part of that weight."], "values": {"filled_shells": {"Ni 3d": {"electrons_per_atom": 8.9, "centre_eV": -2.47, "lower_mark_eV": -4.5, "upper_mark_eV": -1.1}, "Ge 4s": {"electrons_per_atom": 1.5, "centre_eV": -9.57, "lower_mark_eV": -11.3, "upper_mark_eV": -4.7}, "Ge 4p": {"electrons_per_atom": 3.0, "centre_eV": -4.25, "lower_mark_eV": -7.6, "upper_mark_eV": -1.2}, "P 3p": {"electrons_per_atom": 3.7, "centre_eV": -5.4, "lower_mark_eV": -7.8, "upper_mark_eV": -1.7}}, "states_at_the_fermi_level_per_eV_per_atom": 0.49, "mean_states_per_eV_per_atom_in_ranges_from_the_fermi_level": {"−1.5 to 0 eV": 0.76, "−0.3 to 0 eV": 0.51, "0 to 0.3 eV": 0.43, "0 to 1.5 eV": 0.4}, "shares_at_the_fermi_level_percent": {"Ni 3d": 63, "P 3p": 14, "Ge 4p": 12, "Ge 4s": 3, "the rest": 9}, "states_at_the_fermi_level_per_eV_per_atom_of_its_element": {"Ni 3d": 0.51, "Ge 4s": 0.064, "Ge 4p": 0.28, "P 3p": 0.35}}, "structure": {"cell": {"a": 12, "b": 3.348, "c": 6.028, "beta": 94.73}, "sites": [["Ni", "2a", 0, 0, 0], ["Ni", "2a", 0.0218, 0, 0.4273], ["Ni", "2a", 0.207, 0, 0.2802], ["Ni", "2a", 0.3255, 0, 0.9232], ["Ni", "2a", 0.6574, 0, 0.8846], ["Ni", "2a", 0.8176, 0, 0.5887], ["Ge", "2a", 0.4694, 0, 0.6825], ["Ge", "2a", 0.8409, 0, 0.2015], ["P", "2a", 0.19, 0, 0.6465], ["P", "2a", 0.5767, 0, 0.2056]], "relaxed_in": "r²SCAN", "starting_structure": "a calculated one from the Alexandria database"}, "ground_state": {"method": "r²SCAN", "program": "our DFT code", "energy_above_hull_meV_per_atom": 88, "magnetic_order": "none"}, "notes_on_the_results": {"notes": ["Within 1.5 eV of the Fermi level the density of states, per eV and atom and averaged over about 0.1 eV, is highest (1.50) at the lower end of that range. Within 1.5 eV of the Fermi level it is lowest (0.35) at +0.90 eV."]}, "run_times": {"this_property": ["Our DFT code, r²SCAN single point with density of states (10 atoms, 726 k-points, 4,400-point k-mesh for the density of states): 7.3 min on 16 vCPUs (Intel Xeon)."]}}